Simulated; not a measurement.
{"property": "binding energies and charge levels of a defect pair", "host": "rutile GeO₂", "formula": "GeO2", "space_group": "P4_2/mnm", "defect": "As on a site of Ge next to Sb on a site of Ge", "symbol": "As_Ge–Sb_Ge", "method": "The defects' values and the gaps are calculated by DFT, and not measured. The main ones are the hybrid HSE06's, with PBE0's and r²SCAN's beside them where those were obtained. The program is the DFT code, a plane-wave PAW code, at 420 eV, with one mean-value k-point in each supercell. In every functional the cell is held at r²SCAN's lattice, and the host's sites and the distances between them are r²SCAN's. At each charge r²SCAN relaxed many starts in the small cell (sites, bonds made or broken, spins and random moves), and the best of those in the main cell. HSE06 then relaxed the best few at the charges that might be stable, with further starts where a carrier might settle on one atom. PBE0, whose gap is wider, relaxed HSE06's lowest states again. Charged cells have Kumagai and Oba's correction (Phys. Rev. B 89, 195205), by our own code, with the static permittivity. Band edges are the perfect crystal's in the same functional, a hybrid's from a coarse mesh plus r²SCAN's change to a fine one, and they aren't shifted to the measured gap. As a check of the size, r²SCAN's lowest structures were relaxed again in the large cell. There is no spin–orbit coupling, dispersion term or vibrational energy. Each run's spin is collinear and fixed. Open shells with no net spin were tried only on dangling bonds in a covalent crystal, or where some moments had turned over by themselves. Holes on separate anions were mostly tried only with parallel spins, so their net spin is undecided.", "known_error": "Against 60 measured levels of pairs, most of them in Si and none a deep one in an oxide, this method's HSE06 missed by 0.09 eV on average and by at most 0.42, so close levels or spins may be in the wrong order, and 14 of the 60 came out metastable or at or beyond a band's edge. Against 18 measured binding energies HSE06 missed by 0.21 eV on average and by at most 0.74, nearly always binding too strongly. Other functionals' values weren't checked against measurements. Levels in wide-gap oxides and nitrides are probably less sure, since they move with the share of exact exchange. The large cell moved about 95% of r²SCAN's levels and bindings by 0.09 eV or less, though it tends to move a layered host's further. Searching 61 defects again, with three times the random moves, found a lower state in HSE06 for 5 of them, by 0.2 to 0.5 eV, and at 7 of 183 stable charges.", "definitions": "The two parts are nearest neighbours of their kinds of site, and an interstitial lies beside its partner or on an atom beside it. A binding energy is the separate parts' energy less the pair's, so it's positive where they attract. At a fixed charge the parts share it in the cheapest way that their counted states allow, which may leave a hole (h⁺) or an electron (e⁻) to the crystal. At a given Fermi level each has its own stable charge, and electrons come and go at that level. A neutral defect is the lowest of its neutral state and its charged ones with their carriers given to the crystal, at the band's edge or self-trapped. Each charge has the lowest sites, shape and spin that were found for it, so a level may join states on unlike sites. Levels are thermodynamic. Stable charges, structures and unlabelled values are HSE06's. A level at or just beyond an edge is of a localised state, and may lie inside the real gap, above all where HSE06's is too narrow. Another functional's values are for the same charges, from its own valence band, and may lie outside its own gap. They're left out where no such state was obtained in it, or its lowest isn't counted. A state isn't counted if a carrier has over 30% of its weight spread on the far half of the atoms, so shallow, hydrogen-like levels are missing, and such a donor or acceptor shows as charged across the gap. Nor is one in which the host breaks down at an extreme charge, by joining its anions with more holes than the parts bring or by further atoms leaving their sites, though most that have a milder charge's shape do count, as do most pairs with v_O at +2. Such states weren't searched in full. A state's energy is its cell's less the perfect cell's, with its electrons exchanged at the valence band's top and no reservoir for its atoms. Its nearest atoms are in Å from its middle. An atom's moment is the spin in its share of the cell, which can be a neighbour's dangling bond's. A small v is a vacancy.", "notes_with_values_in_HSE06_unless_they_name_another_method": [], "band_gap_eV": {"HSE06": 3.74, "PBE0": 4.47, "r2SCAN": 2.52}, "binding_energies": {"at_fixed_charge": [{"reaction": "As_Ge(+1) + Sb_Ge(+1) → As_Ge–Sb_Ge(+2)", "binding_eV": {"HSE06": -0.33, "PBE0": -0.33, "r2SCAN": -0.34, "r2SCAN_in_the_large_cell": -0.32}}, {"reaction": "As_Ge(-1) + Sb_Ge(+1) → As_Ge–Sb_Ge(0)", "binding_eV": {"HSE06": 0.47, "PBE0": 0.47, "r2SCAN": 0.46, "r2SCAN_in_the_large_cell": 0.44}}], "by_fermi_level_in_HSE06": [{"fermi_level": "the valence band's top", "reaction": "As_Ge(+1) + Sb_Ge(+1) → As_Ge–Sb_Ge(+2)", "binding_eV": {"HSE06": -0.33}}, {"fermi_level": "mid-gap", "reaction": "As_Ge(+1) + Sb_Ge(+1) → As_Ge–Sb_Ge(+2)", "binding_eV": {"HSE06": -0.33}}, {"fermi_level": "the conduction band's bottom", "reaction": "As_Ge(-1) + Sb_Ge(+1) → As_Ge–Sb_Ge(0)", "binding_eV": {"HSE06": 0.47}}], "between_neutral_defects_in_HSE06": {"binding_eV": {"HSE06": 0.73}, "with_their_carriers_in_the_crystal": ["As_Ge(+1)", "Sb_Ge(+1)"]}, "further_apart_in_r2SCAN": {"charge": 2, "about": "Some pairings beyond nearest neighbours, on the nearest pair's kinds of site, each relaxed once at its spin, with no search. A negative energy means that it's bound more strongly.", "pairings": [{"sites_apart_Å": 4.41, "energy_above_the_nearest_pair_eV": {"r2SCAN": -0.1}}]}}, "stable_charges_in_HSE06": [2, 0], "charge_transition_levels": [{"transition": "(+2/0)", "above_valence_band_eV": {"HSE06": 3.21, "PBE0": 3.6, "r2SCAN": 2.28, "r2SCAN_in_the_large_cell": 2.26}, "below_conduction_band_in_HSE06_eV": 0.53}], "levels_of_metastable_charges_between": [{"transition": "(+2/+1)", "above_valence_band_eV": {"HSE06": 3.45, "r2SCAN": 2.41}, "below_conduction_band_in_HSE06_eV": 0.29}, {"transition": "(+1/0)", "above_valence_band_eV": {"HSE06": 2.97, "r2SCAN": 2.14}, "below_conduction_band_in_HSE06_eV": 0.77}], "parts_alone": {"As_Ge": {"stable_charges_in_HSE06": [1, -1], "charge_transition_levels": [{"transition": "(+1/-1)", "above_valence_band_eV": {"HSE06": 3.61, "PBE0": 4.0, "r2SCAN": 2.68, "r2SCAN_in_the_large_cell": 2.64}, "below_conduction_band_in_HSE06_eV": 0.13}], "levels_of_metastable_charges_between": [{"transition": "(0/-1)", "above_valence_band_eV": {"HSE06": 3.42, "PBE0": 3.81, "r2SCAN": 2.59}, "below_conduction_band_in_HSE06_eV": 0.32}]}, "Sb_Ge": {"stable_charges_in_HSE06": [1], "charge_transition_levels": []}}, "states": [{"method": "HSE06", "charge": 2, "stable_for_fermi_levels_eV": [0.0, 3.21], "net_spin_μB": 0, "structure": "One Sb lies on a 6-fold site of Ge, with 6 O at 1.94 to 1.98 Å. One As lies on a 6-fold site of Ge, with 6 O at 1.82 to 1.88 Å. Those two atoms are 3.48 Å apart.", "energy_eV": {"HSE06": -2755.166}, "of_which_Kumagai_Oba_correction_eV": 0.79, "nearest_atoms": ["Sb -1.12 1.12 -0.73", "As 1.12 -1.12 0.73", "O 0.26 -1.93 2.11", "O 1.93 -0.26 2.11", "O 2.41 -2.41 0.71", "O 0.24 -1.91 -0.67", "O 1.91 -0.24 -0.67", "O -0.21 0.21 0.78", "O -1.97 1.97 0.79", "O -1.99 1.99 -2.23", "O -0.24 0.24 -2.22", "O 0.27 2.49 -0.72", "O -2.49 -0.27 -0.72"], "next_state_found": {"method": "HSE06", "higher_by_eV": {"HSE06": 0.08}, "net_spin_μB": 0, "structure": "One As lies on a 6-fold site of Ge, with 6 O at 1.79 to 1.86 Å. One Sb lies on a 6-fold site of Ge, with 6 O at 1.94 to 1.97 Å. Those two atoms are 2.96 Å apart."}}, {"method": "HSE06", "charge": 1, "stable_for_fermi_levels_eV": null, "net_spin_μB": 1, "structure": "One As lies on a 6-fold site of Ge, with 6 O at 1.85 to 2.01 Å. One Sb lies on a 6-fold site of Ge, with 6 O at 1.94 to 1.96 Å. Those two atoms are 3.00 Å apart. Its largest moments, in μB, are 0.28 on As, 0.10 on O and 0.10 on O.", "energy_eV": {"HSE06": -2751.72}, "of_which_Kumagai_Oba_correction_eV": 0.265}, {"method": "HSE06", "charge": 0, "stable_for_fermi_levels_eV": [3.21, 3.74], "net_spin_μB": 0, "structure": "One As lies on a 6-fold site of Ge, with 6 O at 1.90 to 2.17 Å. One Sb lies on a 6-fold site of Ge, with 6 O at 1.90 to 1.98 Å. Those two atoms are 3.03 Å apart.", "energy_eV": {"HSE06": -2748.748}, "of_which_Kumagai_Oba_correction_eV": 0, "nearest_atoms": ["As 0.00 0.00 -1.52", "Sb 0.00 0.00 1.52", "O 0.96 -0.96 0.18", "O -0.96 0.96 0.18", "O -0.88 0.88 -2.96", "O 0.88 -0.88 -2.96", "O -0.87 0.87 3.04", "O 0.87 -0.87 3.04", "O -1.40 -1.40 1.51", "O 1.40 1.40 1.51", "O -1.44 -1.44 -1.39", "O 1.44 1.44 -1.39"], "next_state_found": {"method": "HSE06", "higher_by_eV": {"HSE06": 0.12}, "net_spin_μB": 0, "structure": "One Sb lies on a 6-fold site of Ge, with 6 O at 1.90 to 1.96 Å. One As lies on a 6-fold site of Ge, with 6 O at 1.95 to 2.11 Å. Those two atoms are 3.52 Å apart."}}], "search": {"charges_tried": [-2, -1, 0, 1, 2], "r2SCAN_relaxations_in_the_small_cell": 258, "r2SCAN_relaxations_in_the_main_cell": 19, "HSE06_relaxations": 6}, "host_crystal": {"lattice": "relaxed in r²SCAN", "primitive_cell_Å": ["0.0000 0.0000 2.8698", "4.4105 0.0000 0.0000", "0.0000 4.4105 0.0000"], "atoms_Å": ["Ge 0.0000 0.0000 0.0000", "Ge 2.2052 2.2052 1.4349", "O 1.3496 1.3496 0.0000", "O 3.0609 3.0609 0.0000", "O 0.8556 3.5549 1.4349", "O 3.5549 0.8556 1.4349"], "static_permittivity_in_r2SCAN_xx_yy_zz": [14.1, 14.1, 10.4], "supercells": {"small": {"atoms": 84, "nearest_image_Å": 9.7}, "main": {"atoms": 144, "nearest_image_Å": 12.3, "matrix": [[3, 0, 2], [-3, 2, 0], [-3, 0, 2]], "k_point": [0.23, -0.23, 0.25]}, "large": {"atoms": 360, "nearest_image_Å": 16.4}}}, "run_times": ["search of many r²SCAN relaxations, four at a time, in the small cell, 9 runs (84 atoms): 636 to 1,068 s each on 16 vCPUs (AMD EPYC).", "r²SCAN relaxation, in the main cell, 21 runs: 38 to 241 s each on 8 vCPUs (AMD EPYC, Intel Xeon).", "HSE06 band edges, in the primitive cell (6 atoms): 9 s on 32 vCPUs (AMD EPYC).", "r²SCAN band edges, in the primitive cell, 2 runs (6 atoms): 5 to 11 s each on 32 vCPUs (AMD EPYC).", "HSE06 relaxation, in the main cell, 7 runs: 5 to 10 s each on one H100.", "r²SCAN relaxation, in the large cell, 3 runs: 5 to 7 s each on one H100.", "PBE0 relaxation, in the main cell, 3 runs: 5 to 6 s each on one H100.", "PBE0 band edges, in the primitive cell (6 atoms): 12 s on 32 vCPUs (AMD EPYC)."]}